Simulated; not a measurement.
{"material": "amorphous Y₀.₇Ta₀.₃O₁.₃₁N₀.₃₃ on monolayer MoS₂", "family": "amorphous insulators on monolayer channels", "design": {"channel": "MoS2", "host": "Y", "guest": "Ta", "share": 0.3, "nitrogen": 0.2}, "what": "one cell of amorphous Y₀.₇Ta₀.₃O₁.₃₁N₀.₃₃", "formula": "Ta11Y25N12O47", "method": "Quenched from the melt with the learned potential PET-MAD, which also gave the vibrations, and relaxed with its cell in r²SCAN (our DFT code). The gap with vibrations is from one snapshot, so its difference from the gap at rest is noisy. A gap is at Γ. It passes over one filled level for every 20 anions, and up to as many empty ones that are spread over fewer than ten atoms. The optical permittivity is from r²SCAN in VASP.", "check_against_measurements": {"summary": "This method failed its check, against 20 barriers for holes by photoemission on MoS₂ and WS₂ of one or more layers. A change of insulator was 1.31 eV off (root mean square), where 0.5 was allowed and predicting no change gives 1.28. The values were 1.0 eV off, and the worst, one each of TiO₂ and ZnO, 2.5 eV. Three changes of channel on silica were 0.95 eV off, against 0.57. Six conduction edges by internal photoemission were from 0.4 eV too low to 1.4 eV too high. These figures are from before hydrogen was tethered to the anions in the melt. The channel's gap, which the barrier for electrons subtracts, is unchecked, as are the density, the permittivity and the bonds.", "properties": {}}, "caveats": ["By our own rule, a cell is partly crystallised if its cations' strongest Bragg peak is over half a perfect crystal's. Glassy ones have 0.15 to 0.4 of it, and some lie between.", "The hybrid's gaps of these glasses can miss those of real films by about 2 eV either way. Silica's is 9.9 eV against a measured 8.9 (Afanas'ev and Stesmans, 2000)."], "quench_ps": 13.8, "partly_crystallised": true, "density_g_cm3": 6.453, "optical_permittivity_zz": 4.479, "gap_ev": {"r2scan": 3.673, "hse06": 4.548, "dielectric_dependent_pbe0": 5.077, "dielectric_dependent_pbe0_with_vibrations": 5.038}, "cations": {"Ta": {"anions_around": 5.182, "median_bond_angstrom": 1.975}, "Y": {"anions_around": 6.76, "median_bond_angstrom": 2.332}}, "largest_force_left_ev_angstrom": 0.04, "structure_from_learned_potential": {"lattice_angstrom": [[10.995, 0.0, 0.0], [0.0, 10.995, 0.0], [0.0, 0.0, 10.995]], "sites_fractional": [["N", 0.0589, 0.9065, 0.7552], ["Y", 0.1037, 0.5168, 0.5884], ["Y", 0.2732, 0.7929, 0.1039], ["O", 0.7813, 0.4358, 0.1123], ["Y", 0.6082, 0.2714, 0.095], ["Y", 0.7444, 0.9768, 0.6195], ["N", 0.9059, 0.9726, 0.282], ["N", 0.7875, 0.4966, 0.373], ["O", 0.1334, 0.6551, 0.7489], ["O", 0.2673, 0.386, 0.5586], ["Ta", 0.7588, 0.0733, 0.2608], ["O", 0.952, 0.1474, 0.8951], ["Y", 0.9137, 0.7131, 0.4056], ["O", 0.0984, 0.1394, 0.1284], ["Y", 0.1083, 0.033, 0.9278], ["Ta", 0.6837, 0.5576, 0.2269], ["Ta", 0.9761, 0.7467, 0.0618], ["N", 0.8367, 0.8596, 0.0374], ["Y", 0.5883, 0.7637, 0.8037], ["N", 0.7829, 0.1474, 0.1092], ["Y", 0.9309, 0.2815, 0.059], ["Ta", 0.0672, 0.9969, 0.2308], ["O", 0.4255, 0.1784, 0.1096], ["O", 0.1026, 0.3777, 0.7596], ["O", 0.2539, 0.3703, 0.271], ["O", 0.988, 0.3474, 0.2671], ["O", 0.0875, 0.5993, 0.4077], ["O", 0.5645, 0.6194, 0.3502], ["Y", 0.2428, 0.7687, 0.4248], ["N", 0.6637, 0.6406, 0.0515], ["Ta", 0.2036, 0.8179, 0.7523], ["N", 0.2524, 0.8872, 0.6045], ["N", 0.0813, 0.8924, 0.074], ["O", 0.2974, 0.6179, 0.5534], ["N", 0.6034, 0.4313, 0.9205], ["O", 0.5946, 0.1557, 0.9287], ["O", 0.4198, 0.8793, 0.4068], ["O", 0.7975, 0.2047, 0.3963], ["Y", 0.4348, 0.0345, 0.9526], ["Y", 0.1165, 0.5266, 0.2213], ["Ta", 0.6863, 0.8192, 0.1], ["Ta", 0.415, 0.5071, 0.6096], ["O", 0.5039, 0.4249, 0.4879], ["O", 0.6147, 0.0292, 0.4779], ["O", 0.9148, 0.6031, 0.5958], ["Y", 0.6067, 0.2814, 0.7735], ["O", 0.7422, 0.7264, 0.2599], ["Y", 0.2777, 0.2692, 0.7334], ["Y", 0.4554, 0.0418, 0.2666], ["O", 0.7755, 0.8707, 0.7833], ["O", 0.1945, 0.1313, 0.616], ["O", 0.3894, 0.158, 0.42], ["O", 0.8482, 0.3751, 0.8811], ["O", 0.196, 0.8864, 0.2746], ["O", 0.5363, 0.6248, 0.6435], ["Y", 0.2589, 0.2787, 0.0837], ["Ta", 0.772, 0.5234, 0.9382], ["O", 0.4407, 0.6781, 0.9302], ["N", 0.6402, 0.9413, 0.2294], ["O", 0.1418, 0.652, 0.0496], ["Ta", 0.4851, 0.5262, 0.0007], ["O", 0.2657, 0.1597, 0.9064], ["O", 0.726, 0.3532, 0.6147], ["O", 0.9942, 0.3459, 0.5288], ["O", 0.9371, 0.0709, 0.6035], ["Ta", 0.8845, 0.352, 0.3968], ["Y", 0.2139, 0.2432, 0.4287], ["O", 0.0919, 0.3961, 0.0544], ["O", 0.5391, 0.9176, 0.7002], ["O", 0.7368, 0.6102, 0.7839], ["O", 0.2916, 0.6456, 0.2541], ["O", 0.6006, 0.8971, 0.9668], ["Y", 0.9096, 0.7297, 0.7517], ["N", 0.5338, 0.464, 0.1683], ["Y", 0.406, 0.499, 0.3153], ["O", 0.9632, 0.6671, 0.2102], ["Y", 0.9157, 0.2551, 0.7181], ["O", 0.4696, 0.1922, 0.6617], ["O", 0.6026, 0.1893, 0.2795], ["O", 0.3981, 0.936, 0.1123], ["O", 0.3285, 0.4478, 0.9915], ["Y", 0.4192, 0.0087, 0.5737], ["Y", 0.7656, 0.0374, 0.9169], ["Y", 0.6064, 0.8134, 0.3963], ["Y", 0.5875, 0.233, 0.4735], ["O", 0.0435, 0.845, 0.4874], ["Ta", 0.0856, 0.9941, 0.5689], ["O", 0.7485, 0.1389, 0.7406], ["O", 0.755, 0.7824, 0.5258], ["O", 0.2803, 0.8923, 0.8884], ["O", 0.1109, 0.0714, 0.401], ["Y", 0.7183, 0.5494, 0.5767], ["O", 0.4122, 0.4225, 0.7549], ["Y", 0.1239, 0.5164, 0.9056], ["N", 0.9295, 0.6248, 0.9332]]}, "structure_after_r2scan": {"lattice_angstrom": [[11.107, -0.065, 0.129], [-0.065, 10.809, -0.084], [0.129, -0.084, 11.005]], "sites_fractional": [["N", 0.0525, 0.905, 0.7527], ["Y", 0.1005, 0.5141, 0.5831], ["Y", 0.2766, 0.7919, 0.0912], ["O", 0.7771, 0.4369, 0.1076], ["Y", 0.6079, 0.2701, 0.097], ["Y", 0.7776, 0.9813, 0.603], ["N", 0.9065, 0.9736, 0.2869], ["N", 0.7859, 0.4919, 0.3712], ["O", 0.1345, 0.6509, 0.742], ["O", 0.2706, 0.3864, 0.5577], ["Ta", 0.7615, 0.0734, 0.2559], ["O", 0.9554, 0.1502, 0.8945], ["Y", 0.9142, 0.7069, 0.4027], ["O", 0.1005, 0.138, 0.1314], ["Y", 0.1072, 0.0339, 0.9314], ["Ta", 0.6842, 0.5539, 0.2321], ["Ta", 0.9768, 0.7382, 0.0583], ["N", 0.8397, 0.8533, 0.03], ["Y", 0.5784, 0.77, 0.8101], ["N", 0.7859, 0.1468, 0.1054], ["Y", 0.9293, 0.2909, 0.0538], ["Ta", 0.068, 0.9945, 0.23], ["O", 0.4281, 0.1798, 0.1121], ["O", 0.0972, 0.3738, 0.7567], ["O", 0.2524, 0.3703, 0.2757], ["O", 0.9783, 0.3486, 0.2613], ["O", 0.0915, 0.5994, 0.4032], ["O", 0.5705, 0.6165, 0.3651], ["Y", 0.2425, 0.7722, 0.4128], ["N", 0.6573, 0.6395, 0.0527], ["Ta", 0.197, 0.8183, 0.7507], ["N", 0.248, 0.8815, 0.5996], ["N", 0.0765, 0.8895, 0.0771], ["O", 0.3174, 0.6149, 0.5167], ["N", 0.5874, 0.4331, 0.9181], ["O", 0.6016, 0.1542, 0.9275], ["O", 0.4227, 0.8817, 0.4104], ["O", 0.798, 0.1963, 0.3996], ["Y", 0.4387, 0.0301, 0.9371], ["Y", 0.122, 0.5231, 0.2133], ["Ta", 0.6905, 0.8186, 0.0989], ["Ta", 0.406, 0.516, 0.6163], ["O", 0.5107, 0.4264, 0.5094], ["O", 0.615, 0.0228, 0.5059], ["O", 0.9131, 0.5992, 0.5916], ["Y", 0.6269, 0.2791, 0.776], ["O", 0.7432, 0.7249, 0.2572], ["Y", 0.2797, 0.2693, 0.7342], ["Y", 0.4534, 0.0382, 0.2617], ["O", 0.7638, 0.8721, 0.7673], ["O", 0.2113, 0.1257, 0.6141], ["O", 0.3978, 0.1587, 0.4252], ["O", 0.824, 0.3657, 0.8745], ["O", 0.2072, 0.8938, 0.2661], ["O", 0.5276, 0.6337, 0.6553], ["Y", 0.2615, 0.2734, 0.0886], ["Ta", 0.7657, 0.5249, 0.9341], ["O", 0.4324, 0.6853, 0.9482], ["N", 0.6406, 0.9408, 0.2324], ["O", 0.1382, 0.6504, 0.0377], ["Ta", 0.487, 0.5325, 0.0154], ["O", 0.267, 0.1618, 0.9063], ["O", 0.7349, 0.352, 0.6043], ["O", 0.0018, 0.3424, 0.5208], ["O", 0.9545, 0.0826, 0.6047], ["Ta", 0.8837, 0.3479, 0.3995], ["Y", 0.2216, 0.2408, 0.4303], ["O", 0.0988, 0.3929, 0.0444], ["O", 0.4811, 0.9278, 0.7517], ["O", 0.7303, 0.6087, 0.7815], ["O", 0.2961, 0.6446, 0.2441], ["O", 0.6089, 0.8991, 0.9708], ["Y", 0.902, 0.7249, 0.7502], ["N", 0.5347, 0.4629, 0.1792], ["Y", 0.4022, 0.5041, 0.329], ["O", 0.9629, 0.6581, 0.2057], ["Y", 0.9247, 0.2597, 0.7183], ["O", 0.4707, 0.21, 0.6733], ["O", 0.6065, 0.1853, 0.2827], ["O", 0.4033, 0.9346, 0.1022], ["O", 0.331, 0.4513, 0.0159], ["Y", 0.417, 0.0105, 0.5834], ["Y", 0.7697, 0.0353, 0.9119], ["Y", 0.6082, 0.8163, 0.3988], ["Y", 0.5897, 0.232, 0.4777], ["O", 0.0397, 0.8462, 0.4822], ["Ta", 0.0948, 0.9917, 0.566], ["O", 0.758, 0.1337, 0.7357], ["O", 0.7563, 0.7775, 0.5214], ["O", 0.2631, 0.8913, 0.8932], ["O", 0.1179, 0.0685, 0.4021], ["Y", 0.7055, 0.5511, 0.5697], ["O", 0.3421, 0.4701, 0.7691], ["Y", 0.1682, 0.5089, 0.8963], ["N", 0.9203, 0.6183, 0.9297]]}, "run_times": ["r²SCAN and HSE06 on the channel in our DFT code, 2 runs (3 to 12 atoms): 8 to 30 s each on 16 vCPUs (AMD EPYC, Intel Xeon).", "melt, quench and vibrations of the glass with PET-MAD, 6 runs (95 atoms): 1,697 to 2,143 s each on 4 vCPUs (AMD EPYC).", "r²SCAN relaxation of the glass in our DFT code, 6 runs (95 atoms): 144 to 539 s each on 16 vCPUs (AMD EPYC, Intel Xeon).", "levels of the glass in our DFT code, once with HSE06 and twice with dielectric-dependent PBE0, 6 runs (95 atoms): 181 to 455 s each on 16 vCPUs (AMD EPYC, Intel Xeon).", "melt and quench of the film with PET-MAD, 16 runs (117 atoms): 1,217 to 2,464 s each on 4 vCPUs (AMD EPYC).", "relaxation of the sheet on the film with PET-MAD and D3, 16 runs (153 atoms): 369 to 781 s each on 4 vCPUs (AMD EPYC).", "r²SCAN+rVV10 relaxation of the stack in our DFT code, 15 runs (153 atoms): 61 to 150 s each on 16 vCPUs (AMD EPYC, Intel Xeon).", "r²SCAN+rVV10 relaxation of the stack in our DFT code, with no result as it stopped with an error, 2 runs: 111 to 113 s each on 16 vCPUs (AMD EPYC)."]}